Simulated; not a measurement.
{"formula": "Ba3Cu2Sc2O5S2", "space_group": "I4/mmm", "property": "infrared spectrum", "method": {"name": "r²SCAN, from the harmonic vibrations at Γ and the Born charges", "program": "dft", "known_error": "In our tests of r²SCAN on 200 measured infrared and Raman lines of 41 crystals, half of the frequencies were within 1.6% and nine in ten within 7%, soft ones worst, but no intensity was compared with a measurement."}, "notes": ["By symmetry, the optical modes are 4A1g + 2B1g + 6Eg, seen in Raman spectra alone; 6A2u + 7Eu, seen in infrared spectra alone; and B2u, seen in neither.", "Only a few kinds of bond are examined in naming a mode's motion, so it may also stretch others.", "The lines are at their harmonic, transverse frequencies. Stability away from Γ wasn't calculated. Intensities are areas, averaged over directions and for a mole of the formula as it's written. A relative one has the largest as 100, and is null where symmetry forbids the line. Brackets give the direction of the field that is absorbed. Only the main shares of the kinetic energy are given.", "The remaining notes are on the crystal's structure and ground state.", "r²SCAN puts Cu's and Ag's filled d levels too high, so such a compound's gap is typically 0.8 to 1.5 eV too narrow, and can close."], "values": {"infrared_active_lines": 13, "strongest_line_cm-1": 301, "its_intensity_km_per_mol": 4095, "total_intensity_km_per_mol": 11398, "highest_polar_longitudinal_frequency_cm-1": 770, "lines": [{"frequency_cm-1": 44, "symmetry": "Eg", "relative_intensity": null, "raman_active": true, "kinetic_energy": "Cu 86%"}, {"frequency_cm-1": 60, "symmetry": "Eu (⊥ c)", "relative_intensity": 0, "raman_active": false, "kinetic_energy": "Cu 63%, Ba 29%"}, {"frequency_cm-1": 72, "symmetry": "Eg", "relative_intensity": null, "raman_active": true, "kinetic_energy": "Ba 79%"}, {"frequency_cm-1": 73, "symmetry": "A2u (∥ c)", "relative_intensity": 7, "raman_active": false, "kinetic_energy": "Ba 44%, S 27%, Cu 25%"}, {"frequency_cm-1": 85, "symmetry": "Eu (⊥ c)", "relative_intensity": 4, "raman_active": false, "kinetic_energy": "Ba 81%, Cu 16%"}, {"frequency_cm-1": 97, "symmetry": "B1g", "relative_intensity": null, "raman_active": true, "kinetic_energy": "Cu 100%"}, {"frequency_cm-1": 114, "symmetry": "A1g", "relative_intensity": null, "raman_active": true, "kinetic_energy": "Ba 88%"}, {"frequency_cm-1": 122, "symmetry": "A2u (∥ c)", "relative_intensity": 6, "raman_active": false, "kinetic_energy": "Cu 47%, Ba 21%"}, {"frequency_cm-1": 155, "symmetry": "A2u (∥ c)", "relative_intensity": 10, "raman_active": false, "kinetic_energy": "Ba 58%, S 36%"}, {"frequency_cm-1": 157, "symmetry": "Eu (⊥ c)", "relative_intensity": 0, "raman_active": false, "kinetic_energy": "S 32%, O 32%, Sc 23%"}, {"frequency_cm-1": 161, "symmetry": "Eu (⊥ c)", "relative_intensity": 34, "raman_active": false, "kinetic_energy": "S 56%, Ba 24%"}, {"frequency_cm-1": 171, "symmetry": "A2u (∥ c)", "relative_intensity": 0, "raman_active": false, "kinetic_energy": "Sc 40%, Ba 22%, S 16%"}, {"frequency_cm-1": 180, "symmetry": "Eg", "relative_intensity": null, "raman_active": true, "kinetic_energy": "Sc 48%, O 36%, Ba 16%"}, {"frequency_cm-1": 209, "symmetry": "B2u", "relative_intensity": null, "raman_active": false, "kinetic_energy": "O 100%"}, {"frequency_cm-1": 225, "symmetry": "B1g", "relative_intensity": null, "raman_active": true, "kinetic_energy": "O 100%"}, {"frequency_cm-1": 225, "symmetry": "Eg", "relative_intensity": null, "raman_active": true, "kinetic_energy": "S 88%"}, {"frequency_cm-1": 248, "symmetry": "Eu (⊥ c)", "relative_intensity": 0, "raman_active": false, "kinetic_energy": "O 94%"}, {"frequency_cm-1": 257, "symmetry": "A1g", "relative_intensity": null, "raman_active": true, "kinetic_energy": "S 90%"}, {"frequency_cm-1": 279, "symmetry": "A1g", "relative_intensity": null, "raman_active": true, "kinetic_energy": "Sc 50%, O 31%"}, {"frequency_cm-1": 299, "symmetry": "Eg", "relative_intensity": null, "raman_active": true, "kinetic_energy": "O 61%, Sc 39%"}, {"frequency_cm-1": 301, "symmetry": "Eu (⊥ c)", "relative_intensity": 100, "raman_active": false, "kinetic_energy": "O 54%, Sc 45%"}, {"frequency_cm-1": 361, "symmetry": "A2u (∥ c)", "relative_intensity": 34, "raman_active": false, "kinetic_energy": "O 70%, Sc 24%"}, {"frequency_cm-1": 467, "symmetry": "Eg", "relative_intensity": null, "raman_active": true, "kinetic_energy": "O 95%", "motion": "stretches Sc–O"}, {"frequency_cm-1": 468, "symmetry": "Eu (⊥ c)", "relative_intensity": 45, "raman_active": false, "kinetic_energy": "O 95%", "motion": "stretches Sc–O"}, {"frequency_cm-1": 488, "symmetry": "A1g", "relative_intensity": null, "raman_active": true, "kinetic_energy": "O 57%, Sc 42%"}, {"frequency_cm-1": 715, "symmetry": "A2u (∥ c)", "relative_intensity": 37, "raman_active": false, "kinetic_energy": "O 89%", "motion": "stretches Sc–O"}]}, "structure": {"cell": {"a": 4.136, "c": 27.257}, "sites": [["Ba", "2a", 0, 0, 0], ["Ba", "4e", 0, 0, 0.1462], ["Cu", "4d", 0, 0.5, 0.25], ["Sc", "4e", 0, 0, 0.4272], ["O", "2b", 0, 0, 0.5], ["O", "8g", 0, 0.5, 0.0832], ["S", "4e", 0, 0, 0.2969]], "relaxed_in": "r²SCAN", "starting_structure": "a calculated one from the Open Quantum Materials Database"}, "ground_state": {"method": "r²SCAN", "program": "dft", "energy_above_hull_meV_per_atom": 27, "magnetic_order": "none"}, "notes_on_the_results": {"notes": ["The Born charges, as means over directions and each element's atoms, are 2.80 for Ba, 0.83 for Cu, 4.11 for Sc, −2.82 for O and −2.10 for S. A line's dipole needn't follow from the mean Born charges, since their principal values run from 0.30 to 1.10 for Cu and from −4.50 to −1.88 for O."]}, "run_times": {"this_property": ["r²SCAN DFPT Γ-point phonons, permittivity and Born charges with their ground state (14 atoms, 81 k-points, further k-points of its own for the field's response): 58 s on 16 vCPUs (Intel Xeon)."]}}